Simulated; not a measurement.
{"formula": "C12H8CoN4", "space_group": "C2/c", "property": "band gap and magnetic moments under pressure", "method": {"name": "r²SCAN+rVV10, from cells of slightly less and more volume with the shape and atoms relaxed, at 0 K", "program": "dft", "known_error": "In our tests of r²SCAN on nine mostly stiff crystals without moments, the gap's dE/d ln V was on average 1.0 eV from the measured one and its dE/dP 7 meV per GPa, though a soft crystal's error per GPa can be many times that, and those tests say nothing of a magnet's slopes."}, "notes": ["The remaining notes are on the crystal's structure and ground state.", "Without a U, the gap in r²SCAN+rVV10 of a compound with moments on an open d shell can be several times too narrow.", "r²SCAN+rVV10 can choose the wrong magnetic order, or give one to a crystal that really has none."], "caution": "Some of these results are doubtful; see the notes after them.", "values": {"gap_slope_with_pressure_meV_per_GPa": -9.3, "gap_slope_with_log_volume_eV": 0.08, "least_direct_gap_slope_with_log_volume_eV": 0.23, "log_moment_slope_with_log_volume": 0.02, "hydrostatic_bulk_modulus_GPa": 8.7}, "structure": {"cell": {"a": 24.737, "b": 5.818, "c": 7.145, "beta": 93.62}, "sites": [["Co", "4e", 0, 0.0514, 0.25], ["C", "8f", 0.0942, 0.3078, 0.3955], ["C", "8f", 0.107, 0.1382, 0.6689], ["C", "8f", 0.135, 0.2527, 0.5331], ["C", "8f", 0.1936, 0.2588, 0.5208], ["C", "8f", 0.2197, 0.4346, 0.4283], ["C", "8f", 0.225, 0.074, 0.5921], ["N", "8f", 0.0464, 0.2215, 0.4416], ["N", "8f", 0.0544, 0.1176, 0.6134], ["H", "8f", 0.0977, 0.3894, 0.2608], ["H", "8f", 0.1224, 0.0718, 0.8028], ["H", "8f", 0.1966, 0.4187, 0.8745], ["H", "8f", 0.2058, 0.0679, 0.1606]], "relaxed_in": "r²SCAN+rVV10", "starting_structure": "a measured one, of the deuterated compound, from the Crystallography Open Database"}, "ground_state": {"method": "r²SCAN+rVV10", "program": "dft", "energy_above_hull_meV_per_atom": 239, "band_gap_eV": 2.03, "magnetic_order": "antiferromagnetic"}, "notes_on_the_results": {"notes": ["With 2% less and more volume (steps of 0.02 in ln V), and the shape and atoms relaxed, in the same magnetic order, the pressure changes by +0.21 and −0.14 GPa, which is a bulk modulus of 8.7 GPa. Each 1% of volume changes a by 0.02%, b by 0.95% and c by 0.02%, and the angles too.", "The r²SCAN+rVV10 gap changes by −3 meV when squeezed and by 0 meV when stretched, so dE/d ln V is 0.08 eV and dE/dP is −9.3 meV per GPa. The two sides differ, so that slope is rough.", "The least direct gap changes by −6 meV when squeezed and by +3 meV when stretched, so its dE/d ln V is 0.23 eV and its dE/dP is −26.1 meV per GPa. The two sides differ, so that slope is rough.", "The integral of the spin density's size, which is 0.12 μB per atom, changes by −0.04% when squeezed and by +0.04% when stretched, so d ln m/d ln V is 0.02.", "A slope of under 1 eV in the volume is within the method's error, so even its sign is unsure.", "The remaining notes are on the crystal's structure and ground state.", "Its volume ends 12% smaller and its cell's b ends 13% shorter than in the measured structure from which it began, which is beyond the usual error."]}, "run_times": {"this_property": ["r²SCAN+rVV10 relaxation in a fixed cell, 9 runs (50 atoms, 80 k-points, spin-polarised): from 79 s (4 steps) to 3.0 min (7 steps) on 16 vCPUs, summing to 19 min.", "r²SCAN+rVV10 single point with band energies, 3 runs (50 atoms, 80 k-points, bands at 30 k-points, spin-polarised): 52 to 54 s each on 16 vCPUs (AMD EPYC), summing to 2.6 min.", "Together these used 5.7 vCPU-hours."]}}